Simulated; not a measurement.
{"material": "amorphous SiO₂/largely crystalline HfO₂ with an oxide layer of Sn, at 10.9×10¹⁴ cations/cm²", "family": "thinner and thicker dipole layers between amorphous silica and largely crystalline hafnia", "design": {"dopant": "Sn", "codopant": null, "share": 50, "cations": 12}, "added_cations_1e14_per_cm2": {"Sn": 10.88}, "method": "Learned potentials made this structure. NEP89 quenched the two films, and PET-MAD relaxed them, and then, with every mass set to 25 u, melted the middle of the stack at 5000 K, held it at 3200 K for 4.5 ps, cooled it to 1400 K in 9 ps and then to 100 K, and relaxed it. r²SCAN at 500 eV (PAW, Γ point, dipole correction) then relaxed it for up to 12 steps, towards 0.12 eV/Å. Atoms tagged 0 stayed where the potentials put them, and those tagged 2 moved as one body. The undoped stacks' and crystalline oxides' values were calculated beforehand in the DFT code, with the same PAW files. A threshold shift is the vacuum step of a blank, which is the same stack with a layer of HfO₂, less this stack's. The blank's layer has as many cations as this one. What HSE06 adds to the blank is taken from a blank with eight. No cell was tested for whether bonds still join the silica to the hafnia.", "check_against_measurements": "At this dose the method failed its check. With La, Al and Y, mean shifts from the blank were 0.37 V off, where predicting no shift gives 0.29, though the three came out in the measured order. From the stack with no layer, which wasn't the check's zero, they were 0.20 V off. The measured values were interpolated or scaled from other doses, and the other elements and quantities are unchecked at this one. No measured shift was compared for Sn.", "limits": "There is no silicon channel, gate metal or fixed charge, and the layer was put at the interface by hand. The potentials have no explicit long-range electrostatics. PET-MAD's energies favour large dipoles more than r²SCAN's do, so it probably exaggerates differences between layers. The slab's free faces can set its gap. The melt's height is fixed by an assumed volume for each oxide, which the added thickness mostly repeats.", "note": "This is one small glass. Its step scatters from glass to glass by 0.6 to 1.2 V, depending on the layer, so only the mean of many is a prediction. A state's shares are as the DFT code divides it among the atoms, and another division would give other shares.", "zero_of_the_shifts": "The blank only adds HfO₂ to HfO₂, which should shift nothing, yet its vacuum step lies 0.41 ± 0.05 V from that of the stack with no layer, for an unknown cause. So the zero of these shifts is unsure by about that much, and those from the blank were mostly more negative than the measured ones.", "threshold_shift_of_all_cells_V": {"mean": 0.073, "standard_error": 0.07, "cells": 122, "mean_from_the_stack_with_no_layer": 0.473}, "r2SCAN": {"vacuum_step_hafnia_less_silica_eV": -3.289, "slab_gap_eV": 1.54, "highest_filled_state_shares": {"O": 0.97, "Si": 0.03, "Hf": 0.0, "Sn": 0.01}, "lowest_empty_state_shares": {"O": 0.59, "Si": 0.01, "Hf": 0.03, "Sn": 0.37}, "threshold_shift_V": 1.891, "largest_force_left_eV_per_angstrom": 0.064, "dopants": {"Sn": {"effective_coordination_number": 5.01, "oxygen_bond_angstrom": 2.032, "share_of_its_oxygens_on_Si": 0.28, "share_of_its_oxygens_on_Hf": 0.46}}, "Si_O_Si_bridges": 42, "oxygens_on_one_Si": 12, "O_O_bonds": 0}, "structure_from_the_learned_potentials": {"cell_angstrom": [10.5, 10.5, 31.0], "elements": "O Si O O O Si Si Si Si O O Si O O Si O O Si O O O Si O O O O O Si Si Si O O O O O Si O Si O Si O O O Si Si O O O Si Si O O Si O Si O O O O O O Si O O Si O O O O O O Si Hf O O Hf O Hf O Hf O O Hf O Hf O O O O O Hf Hf Hf O O Hf O O O Hf O Hf O Hf O O O O Hf Hf Hf Hf O Hf O O O Hf O O O O O Hf O Hf O O O O Hf O O O O Hf O O O O O Hf O O O Sn O Sn O O O Sn O Sn Sn Sn Sn O O Sn O Sn O O O O O O O O O Sn O O O O Sn O Sn O", "tags": "000101101000011110101101111000110100010111000001100111101000011001010111222211211122221111112221221122221111221112222112212122111112211121222211111111111111111111111111111111111111", "positions_angstrom": [[9.705, 2.914, 5.45], [5.353, 4.503, 6.86], [2.316, 9.972, 5.974], [5.986, 3.613, 10.781], [0.91, 6.389, 7.79], [8.821, 6.134, 12.356], [8.077, 1.439, 17.869], [0.956, 6.766, 6.191], [2.027, 8.602, 11.149], [6.154, 0.969, 8.056], [7.594, 1.298, 5.888], [10.492, 2.656, 8.6], [0.578, 3.699, 7.504], [7.447, 8.712, 10.084], [4.691, 2.64, 11.101], [1.736, 7.428, 10.084], [2.106, 10.015, 10.324], [9.18, 1.547, 6.226], [5.325, 10.071, 10.223], [6.654, 5.392, 6.481], [0.886, 4.019, 11.973], [6.64, 9.701, 11.07], [1.204, 1.643, 8.978], [1.496, 2.164, 16.736], [7.427, 6.642, 13.007], [4.739, 3.596, 19.716], [8.811, 4.532, 12.084], [7.882, 5.614, 7.486], [3.874, 9.891, 6.511], [2.011, 6.292, 8.976], [9.997, 6.446, 13.436], [6.437, 6.202, 10.159], [5.508, 2.968, 6.343], [2.722, 5.874, 12.302], [10.183, 0.298, 5.876], [0.75, 9.684, 6.44], [4.953, 0.424, 5.808], [7.724, 7.177, 9.804], [9.308, 1.839, 7.825], [2.283, 4.628, 11.42], [10.035, 0.124, 10.327], [3.407, 3.494, 11.523], [0.666, 5.363, 5.368], [6.073, 1.426, 6.49], [3.725, 6.947, 6.673], [9.153, 5.271, 6.642], [5.13, 4.514, 8.481], [2.108, 4.92, 9.806], [9.924, 3.517, 11.495], [10.303, 4.247, 6.183], [4.221, 5.457, 6.216], [9.92, 3.434, 9.876], [0.898, 0.1, 9.429], [9.344, 10.205, 12.997], [6.301, 4.675, 9.606], [3.804, 10.355, 8.075], [7.586, 0.5, 11.259], [2.442, 7.147, 5.737], [4.506, 8.368, 6.436], [0.769, 9.697, 8.073], [0.193, 8.203, 5.974], [6.6, 7.903, 13.637], [6.284, 8.979, 12.464], [7.91, 7.113, 8.137], [4.909, 0.551, 9.025], [3.329, 8.542, 12.135], [7.689, 4.542, 8.708], [4.332, 1.882, 9.719], [3.37, 6.848, 8.27], [4.921, 1.612, 12.342], [8.936, 6.755, 10.827], [9.162, 0.564, 11.646], [0.912, 6.552, 25.194], [0.903, 2.55, 23.626], [0.911, 5.075, 23.81], [4.41, 1.298, 25.206], [1.597, 8.115, 14.596], [4.264, 10.291, 16.987], [2.661, 5.401, 25.626], [0.874, 2.199, 21.446], [9.737, 3.636, 22.008], [2.31, 4.442, 18.005], [6.159, 3.961, 24.1], [6.161, 0.15, 25.632], [0.908, 1.295, 25.206], [7.907, 10.328, 23.812], [9.657, 6.439, 21.841], [2.718, 3.683, 21.655], [4.262, 0.913, 19.952], [0.728, 3.536, 19.872], [6.256, 4.977, 20.339], [4.404, 7.616, 21.494], [7.91, 6.551, 25.196], [4.406, 7.799, 23.618], [0.91, 10.33, 23.804], [9.686, 4.971, 20.468], [2.658, 2.592, 25.58], [7.905, 2.551, 23.62], [4.549, 4.867, 16.673], [9.684, 10.059, 20.164], [6.162, 7.841, 25.574], [7.909, 1.3, 25.204], [4.41, 10.326, 23.817], [2.66, 3.96, 24.104], [7.86, 9.031, 20.067], [2.686, 8.909, 21.969], [2.577, 1.143, 21.746], [0.947, 8.866, 20.09], [6.159, 9.213, 24.102], [9.659, 9.216, 24.09], [6.046, 10.174, 20.065], [4.369, 2.262, 21.444], [4.239, 10.458, 15.04], [4.41, 6.546, 25.201], [2.653, 7.844, 25.571], [9.652, 2.596, 25.582], [7.905, 7.801, 23.611], [0.989, 7.502, 21.536], [7.032, 7.663, 17.356], [9.661, 5.406, 25.624], [4.409, 5.075, 23.811], [9.671, 1.912, 17.766], [9.66, 7.846, 25.561], [2.631, 4.976, 20.03], [4.406, 2.547, 23.621], [2.658, 9.212, 24.096], [6.212, 1.184, 21.517], [0.875, 0.867, 19.78], [0.915, 6.056, 20.016], [2.787, 6.377, 21.583], [7.918, 7.67, 21.534], [9.661, 0.152, 25.622], [6.16, 5.4, 25.624], [9.579, 1.123, 21.568], [6.163, 6.45, 21.651], [7.9, 2.272, 21.511], [2.655, 0.149, 25.625], [6.054, 3.699, 21.964], [7.909, 5.078, 23.809], [0.912, 7.8, 23.608], [6.156, 2.592, 25.575], [9.658, 3.963, 24.105], [7.934, 1.012, 19.487], [6.486, 5.206, 18.174], [2.448, 10.196, 17.982], [5.092, 6.692, 17.565], [7.199, 2.753, 17.58], [5.344, 3.309, 17.723], [7.921, 3.782, 20.211], [9.758, 9.65, 18.116], [4.247, 1.915, 17.023], [3.304, 7.22, 13.619], [9.556, 7.161, 16.445], [0.615, 9.706, 13.692], [0.674, 0.398, 17.3], [0.437, 3.538, 17.746], [0.527, 6.418, 15.092], [3.457, 3.154, 14.434], [4.134, 8.205, 16.96], [8.29, 6.24, 17.807], [4.332, 8.902, 19.981], [2.605, 10.172, 20.152], [4.437, 6.177, 19.567], [5.848, 10.236, 18.131], [0.591, 4.542, 15.925], [7.843, 0.394, 16.673], [6.121, 8.946, 21.947], [2.542, 5.919, 15.071], [10.386, 9.97, 15.635], [1.774, 0.761, 13.48], [9.551, 4.85, 18.312], [8.578, 9.106, 16.326], [9.651, 8.936, 21.935], [9.576, 2.069, 12.061], [7.502, 8.598, 14.783], [8.073, 6.321, 19.88], [3.61, 1.31, 13.78], [5.186, 7.302, 14.222], [2.723, 4.082, 15.939], [0.724, 8.596, 12.076]]}, "structure_after_r2SCAN": {"cell_angstrom": [10.5, 10.5, 31.0], "elements": "O Si O O O Si Si Si Si O O Si O O Si O O Si O O O Si O O O O O Si Si Si O O O O O Si O Si O Si O O O Si Si O O O Si Si O O Si O Si O O O O O O Si O O Si O O O O O O Si Hf O O Hf O Hf O Hf O O Hf O Hf O O O O O Hf Hf Hf O O Hf O O O Hf O Hf O Hf O O O O Hf Hf Hf Hf O Hf O O O Hf O O O O O Hf O Hf O O O O Hf O O O O Hf O O O O O Hf O O O Sn O Sn O O O Sn O Sn Sn Sn Sn O O Sn O Sn O O O O O O O O O Sn O O O O Sn O Sn O", "tags": "000101101000011110101101111000110100010111000001100111101000011001010111222211211122221111112221221122221111221112222112212122111112211121222211111111111111111111111111111111111111", "positions_angstrom": [[9.705, 2.914, 5.45], [5.353, 4.503, 6.86], [2.316, 9.972, 5.974], [5.978, 3.642, 10.786], [0.91, 6.389, 7.79], [8.778, 6.116, 12.292], [8.014, 1.383, 17.629], [0.956, 6.766, 6.191], [2.026, 8.613, 11.104], [6.154, 0.969, 8.056], [7.594, 1.298, 5.888], [10.492, 2.656, 8.6], [0.578, 3.699, 7.504], [7.458, 8.719, 10.083], [4.7, 2.654, 11.067], [1.742, 7.43, 10.073], [2.092, 10.042, 10.326], [9.18, 1.547, 6.226], [5.299, 10.06, 10.219], [6.654, 5.392, 6.481], [0.884, 4.032, 11.998], [6.625, 9.702, 11.041], [1.204, 1.643, 8.978], [1.458, 2.112, 16.541], [7.363, 6.581, 12.933], [4.645, 3.468, 19.446], [8.805, 4.513, 12.075], [7.882, 5.614, 7.486], [3.874, 9.891, 6.511], [2.011, 6.292, 8.976], [9.928, 6.494, 13.376], [6.424, 6.217, 10.149], [5.508, 2.968, 6.343], [2.777, 5.854, 12.276], [10.183, 0.298, 5.876], [0.75, 9.684, 6.44], [4.953, 0.424, 5.808], [7.71, 7.185, 9.777], [9.308, 1.839, 7.825], [2.286, 4.61, 11.407], [10.016, 0.135, 10.305], [3.382, 3.445, 11.518], [0.666, 5.363, 5.368], [6.073, 1.426, 6.49], [3.725, 6.947, 6.673], [9.153, 5.271, 6.642], [5.13, 4.514, 8.481], [2.098, 4.92, 9.81], [9.932, 3.508, 11.495], [10.303, 4.247, 6.183], [4.221, 5.457, 6.216], [9.93, 3.433, 9.884], [0.884, 0.107, 9.41], [9.308, 10.175, 12.936], [6.299, 4.687, 9.592], [3.804, 10.355, 8.075], [7.553, 0.512, 11.242], [2.442, 7.147, 5.737], [4.506, 8.368, 6.436], [0.769, 9.697, 8.073], [0.193, 8.203, 5.974], [6.556, 7.852, 13.549], [6.23, 8.95, 12.412], [7.91, 7.113, 8.137], [4.909, 0.551, 9.025], [3.315, 8.585, 12.116], [7.689, 4.542, 8.708], [4.335, 1.891, 9.699], [3.37, 6.848, 8.27], [4.976, 1.596, 12.281], [8.927, 6.738, 10.785], [9.132, 0.572, 11.608], [0.835, 6.42, 24.911], [0.827, 2.417, 23.342], [0.835, 4.943, 23.527], [4.333, 1.166, 24.923], [1.573, 8.122, 14.535], [4.216, 10.118, 16.766], [2.585, 5.269, 25.343], [0.804, 2.106, 21.156], [9.671, 3.526, 21.727], [2.222, 4.41, 17.748], [6.083, 3.829, 23.817], [6.085, 0.017, 25.349], [0.832, 1.162, 24.922], [7.831, 10.196, 23.528], [9.572, 6.319, 21.573], [2.627, 3.564, 21.385], [4.199, 0.779, 19.702], [0.648, 3.441, 19.588], [6.17, 4.852, 20.054], [4.333, 7.477, 21.209], [7.834, 6.418, 24.913], [4.33, 7.666, 23.335], [0.833, 10.198, 23.521], [9.608, 4.867, 20.187], [2.582, 2.459, 25.297], [7.828, 2.419, 23.337], [4.482, 4.73, 16.41], [9.6, 9.957, 19.928], [6.086, 7.709, 25.29], [7.832, 1.167, 24.921], [4.334, 10.194, 23.534], [2.583, 3.827, 23.821], [7.801, 8.921, 19.805], [2.617, 8.792, 21.692], [2.493, 1.027, 21.462], [0.871, 8.779, 19.85], [6.083, 9.08, 23.818], [9.582, 9.083, 23.807], [5.978, 10.046, 19.801], [4.302, 2.145, 21.162], [4.208, 10.269, 14.822], [4.334, 6.413, 24.918], [2.577, 7.712, 25.288], [9.576, 2.463, 25.299], [7.829, 7.668, 23.328], [0.904, 7.382, 21.259], [6.891, 7.535, 17.128], [9.584, 5.274, 25.341], [4.332, 4.942, 23.528], [9.603, 1.861, 17.54], [9.584, 7.714, 25.278], [2.561, 4.876, 19.76], [4.33, 2.415, 23.338], [2.582, 9.08, 23.813], [6.142, 1.072, 21.249], [0.803, 0.774, 19.482], [0.838, 5.957, 19.752], [2.702, 6.265, 21.323], [7.837, 7.544, 21.253], [9.584, 0.019, 25.339], [6.084, 5.267, 25.341], [9.519, 1.018, 21.306], [6.089, 6.319, 21.376], [7.824, 2.161, 21.224], [2.579, 0.017, 25.342], [5.976, 3.576, 21.684], [7.833, 4.946, 23.526], [0.836, 7.668, 23.324], [6.08, 2.46, 25.292], [9.581, 3.831, 23.822], [7.864, 0.93, 19.241], [6.403, 5.081, 17.92], [2.386, 10.074, 17.759], [5.009, 6.557, 17.274], [7.112, 2.673, 17.336], [5.246, 3.17, 17.442], [7.847, 3.676, 19.946], [9.694, 9.584, 17.906], [4.186, 1.702, 16.875], [3.286, 7.246, 13.566], [9.518, 7.126, 16.313], [0.603, 9.713, 13.576], [0.636, 0.368, 17.151], [0.355, 3.489, 17.471], [0.508, 6.424, 14.972], [3.531, 3.032, 14.343], [3.936, 8.031, 16.788], [8.176, 6.14, 17.538], [4.258, 8.779, 19.718], [2.54, 10.053, 19.892], [4.356, 6.058, 19.319], [5.822, 10.038, 17.876], [0.506, 4.482, 15.665], [7.789, 0.338, 16.443], [6.046, 8.816, 21.665], [2.506, 5.904, 14.985], [10.368, 9.964, 15.49], [1.752, 0.776, 13.423], [9.453, 4.764, 18.045], [8.584, 9.079, 16.145], [9.572, 8.811, 21.669], [9.574, 2.06, 12.065], [7.484, 8.554, 14.66], [7.995, 6.216, 19.609], [3.626, 1.204, 13.629], [5.163, 7.248, 14.19], [2.626, 4.023, 15.691], [0.714, 8.557, 12.02]]}, "run_times": ["melt and quench of 2 cells with the learned potential PET-MAD, 64 runs (180 atoms): 2,368 to 6,278 s each on 4 vCPUs (AMD EPYC, Intel Xeon).", "r²SCAN relaxation, 126 runs (180 atoms): 95 to 953 s each on 16 vCPUs (AMD EPYC, Intel Xeon).", "HSE06 single point, 4 runs (180 atoms): 495 to 912 s each on 16 vCPUs (AMD EPYC, Intel Xeon)."]}